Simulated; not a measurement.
{"formula": "La2Pd3InSi4", "space_group": "P-4m2", "property": "relaxed structure and formation energy", "method": {"name": "r²SCAN", "program": "dft", "known_error": "On alloys and other crystals with few anions or none in our tests, it missed measured formation enthalpies by 0.05 eV per atom and volumes by 1.5% on average. Its competing phases and elements may have used any of our builds. Put on one zero, their energies agreed within 0.13 meV per atom in nine of ten, but about one magnetic run in fifty ended in another state."}, "notes": ["A learned potential took the relaxation's first steps, and DFT finished it. No distortion of lower symmetry was looked for, except any that an order of spins or orbitals brings, so the crystal may be unstable against one.", "The hull is built from a list of measured and predicted phases of these elements, in the same method. Most of those were relaxed by a learned potential and then loosely by DFT, which in a few left the potential's cell as it was.", "In our tests the cohesive energies of 22 transition metals missed by 0.4 eV per atom on average, and a compound carries its elements' errors in proportion.", "The states at the Fermi level are averaged over about 0.1 eV.", "A label such as Pd1 counts that element's sites, in the structure's order.", "Our list of phases has no other structure of this formula, so none was compared."], "values": {"formation_energy_eV_per_atom": -0.829, "energy_above_hull_meV_per_atom": 33, "cohesive_energy_eV_per_atom": 4.95, "band_gap_eV": 0.0, "states_at_fermi_level_per_eV_per_atom": 0.34, "unenhanced_sommerfeld_coefficient_mJ_per_K2_per_mol_of_atoms": 0.8, "density_g_per_cm3": 7.14, "volume_Å3_per_atom": 19.18, "magnetic_order": "none", "dimensions_of_bonding": 3, "is_polar": false, "nearest_neighbours_Å": {"Pd–Si": 2.44, "In–Si": 2.66, "La–Si": 3.25}, "neighbours": {"La": "8 Si (4 at 3.25 and 4 at 3.27 Å), 6 Pd (4 at 3.29 and 2 at 3.48 Å) and 2 In at 3.48 Å", "Pd1": "4 Si at 2.66 Å, 4 In at 3.04 Å and 4 La at 3.48 Å", "Pd2": "5 Si (1 at 2.44 and 4 at 2.45 Å) and 4 La at 3.29 Å", "In": "4 Si at 2.66 Å, 4 Pd at 3.04 Å and 4 La at 3.48 Å", "Si1 and Si2": "4 Pd at 2.45 Å, 4 Si at 3.04 Å and 4 La at 3.27 Å", "Si3": "3 Pd (1 at 2.44 and 2 at 2.66 Å), 2 In at 2.66 Å and 4 La at 3.25 Å"}, "shortest_distances_of_other_pairs_Å": {"Pd–Pd": 3.85}, "lowest_mixture_of_other_formulas": [{"formula": "La2Pd3Si5", "space_group": "Ibam", "share_of_atoms": 0.562, "formation_energy_eV_per_atom": -0.872, "structure_is_by_analogy": true}, {"formula": "LaPd2Si2", "space_group": "I4/mmm", "share_of_atoms": 0.25, "formation_energy_eV_per_atom": -0.958, "structure_is_from": "the Materials Project"}, {"formula": "LaPdIn4", "space_group": "Cmcm", "share_of_atoms": 0.15, "formation_energy_eV_per_atom": -0.636, "structure_is_by_analogy": true}, {"formula": "La2PdSi3", "space_group": "P6/mmm", "share_of_atoms": 0.037, "formation_energy_eV_per_atom": -0.984, "structure_is_by_analogy": true}], "energy_above_that_mixture_meV_per_atom": 33}, "structure": {"cell": {"a": 4.293, "c": 10.407}, "sites": [["La", "2g", 0, 0.5, 0.2635], ["Pd", "1a", 0, 0, 0], ["Pd", "2g", 0, 0.5, 0.6137], ["In", "1b", 0.5, 0.5, 0], ["Si", "1c", 0.5, 0.5, 0.5], ["Si", "1d", 0, 0, 0.5], ["Si", "2g", 0, 0.5, 0.8484]], "relaxed_in": "r²SCAN", "before_relaxation": {"source": "a guess, made by putting other elements into a known structure and scaling its cell", "space_group": "P-4m2", "cell": {"a": 4.364, "c": 10.122}, "sites": [["La", "2g", 0, 0.5, 0.253], ["Pd", "1a", 0, 0, 0], ["Pd", "2g", 0, 0.5, 0.6181], ["In", "1b", 0.5, 0.5, 0], ["Si", "1c", 0.5, 0.5, 0.5], ["Si", "1d", 0, 0, 0.5], ["Si", "2g", 0, 0.5, 0.8623]]}}, "notes_on_the_results": {"notes": ["The formation energy is relative to double hcp La, fcc Pd (ferromagnetic in r²SCAN, unlike the real metal; the moments lower that metal by about 10 meV per Pd atom), tetragonal In and diamond Si.", "No lower state came from starting with parallel spins."]}, "run_times": {"relaxation_and_ground_state": ["The learned potential PET-MAD, first guess at the structure, which DFT may not use (10 atoms): 11 s on 4 vCPUs (AMD EPYC).", "r²SCAN single point, 5 runs (10 atoms): from 10 s (192 k-points, light settings) to 19 s (486 k-points) on 4 vCPUs (AMD EPYC), summing to 69 s.", "r²SCAN relaxation (10 atoms, 196 k-points, 5 steps): 22 s on 4 vCPUs (AMD EPYC).", "r²SCAN single point with band energies (10 atoms, 256 k-points, bands at 126 k-points): 11 s on 16 vCPUs (AMD EPYC).", "Together these used 9.7 vCPU-minutes."]}}